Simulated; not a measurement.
{"formula": "Nb3Te0.25Rh0.75", "space_group": "Pm-3n", "property": "random alloy", "of": {"alloy": "Nb3Te1-xRhx", "x": 0.75}, "method": {"name": "r²SCAN on a special quasirandom cell of 64 atoms, at 0 K and without the entropy of mixing", "program": "The DFT code, and icet 4.0 for the arrangement", "known_error": "We have no test on such alloys, and in our tests on eight alloys of two metals, the mixing energy missed the measured or fitted one by 17 meV per atom on average, and by 48 in Cu–Au."}, "notes": ["Neither end member was found to have moments, and the cell was calculated without spin.", "The cell holds only 4 Te atoms, so it is a rough stand-in for a random alloy.", "The distances are means over each shared site's 12 nearest atoms.", "The formation energy is relative to bcc Nb, fcc Rh and trigonal Te."], "structure": {"cell": {"a": 5.18}, "sites": [["Nb", "6c", 0.25, 0, 0.5], [{"Te": 0.25, "Rh": 0.75}, "2a", 0, 0, 0]], "relaxed_in": "r²SCAN", "starting_structure": "one between the relaxed Nb3Te and Nb3Rh, both begun in the structure of Nb3Te, which is a measured one from the Crystallography Open Database"}, "values": {"mixing_energy_meV_per_atom": 22.4, "interaction_parameter_eV_per_shared_site": 0.477, "formation_energy_eV_per_atom": -0.272, "density_g_per_cm3": 9.27, "volume_Å3_per_atom": 17.37, "volume_above_vegards_law_percent": 0.1, "mean_nearest_neighbour_distances_Å": {"Nb–Te": 2.92, "Nb–Rh": 2.89}}, "ground_state": {"method": "r²SCAN", "program": "dft", "energy_above_hull_meV_per_atom": 33}, "notes_on_the_results": {"notes": ["Among measured and predicted phases the hull is of Nb3Rh (Pm-3n), Nb8Rh (I4/mmm) and Nb5Te4 (I4/m), and lies 11 meV per atom below the end members in this structure, from which the mixing energy is taken.", "The mixing energy takes the end members on the cell's own k-points, and would be 22.5 meV per atom with them on their usual meshes. In our tests on small cells of metals, the k-points left errors of up to 4 meV per atom in the mixing energy.", "The structure is the supercell's average, in Nb3Te's symmetry, and the atoms lie up to 0.10 Å from its sites. A learned potential took the relaxation's first steps, and DFT finished it."]}, "run_times": {"this_property": ["The learned potential PET-MAD, first guess at the structure, which DFT may not use, 2 runs (8 atoms): 11 to 12 s each on 4 vCPUs (Intel Xeon).", "r²SCAN single point, 5 runs (8 atoms): from 5 s (686 k-points) to 8 s (256 k-points, spin-polarised, light settings) on 4 vCPUs (AMD EPYC), summing to 32 s.", "r²SCAN relaxation (8 atoms, 256 k-points, 4 steps): 5 s on 4 vCPUs (AMD EPYC).", "r²SCAN single point with band energies (8 atoms, 500 k-points, bands at 78 k-points): 9 s on 4 vCPUs (AMD EPYC).", "r²SCAN single point with density of states (8 atoms, 128 k-points, 1,024-point k-mesh for the density of states): 9 s on 4 vCPUs (AMD EPYC).", "r²SCAN+SOC single point with density of states (8 atoms, 128 k-points, 1,024-point k-mesh for the density of states): 8 s on 16 vCPUs (AMD EPYC).", "r²SCAN single point, 11 runs: from 4 s (8 atoms, 256 k-points, light settings) to 68 s (8 atoms, 800 k-points) on 4 vCPUs (Intel Xeon), summing to 4.3 min.", "r²SCAN single point (64 atoms, 100 k-points): 4.4 min on 16 vCPUs (Intel Xeon).", "r²SCAN relaxation (8 atoms, 250 k-points, 4 steps): 10 s on 4 vCPUs (Intel Xeon).", "r²SCAN relaxation (64 atoms, 45 k-points, 6 steps): 8.6 min on 16 vCPUs (Intel Xeon).", "r²SCAN single point with band energies (8 atoms, 500 k-points, bands at 78 k-points): 16 s on 4 vCPUs (Intel Xeon).", "The learned potential PET-MAD, relaxations of the shaken end members, with the choice of their supercell (64 atoms): 51 s on 4 vCPUs (AMD EPYC).", "icet and the learned potential PET-MAD, search for a special quasirandom structure, and its relaxation to start DFT from (64 atoms): 35 s on 4 vCPUs (AMD EPYC).", "Together these used 4.0 vCPU-hours.", "Of these, the runs added for a random alloy's supercell (methods run: a learned potential, r²SCAN) used 4.0 vCPU-hours.", "A calculation may also rest on runs that weren't added for it.", "Its runs, timed or not, include those on its pure end members."]}}